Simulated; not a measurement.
{"formula": "AgAlO2", "space_group": "R-3m", "property": "a calculation that gave no result", "of": {"calculation": "a search for hops corrected by DFT", "settings": {"ion": "Ag", "by": "interstitial", "directions": 1}}, "method": {"name": "a search for hops corrected by DFT, for the crystal as relaxed in r²SCAN", "program": "UPET 0.3.1, and the DFT code"}, "notes": ["The remaining notes are on the crystal's structure and ground state.", "r²SCAN puts Cu's and Ag's filled d levels too high, so such a compound's gap is typically 0.8 to 1.5 eV too narrow, and can close."], "structure": {"cell": {"a": 2.88, "c": 18.39}, "sites": [["Ag", "3a", 0, 0, 0], ["Al", "3b", 0, 0, 0.5], ["O", "6c", 0, 0, 0.1148]], "relaxed_in": "r²SCAN", "starting_structure": "a calculated one from the Materials Cloud three-dimensional crystals database, as copied in the data set Massive Atomic Diversity"}, "ground_state": {"method": "r²SCAN", "program": "dft", "energy_above_hull_meV_per_atom": 0, "magnetic_order": "none"}, "notes_on_the_results": {"notes": ["No barrier is given for interstitial Ag, since one candidate hop's saddle wasn't reached or wasn't sought, and the learned potential's rough energy halfway along it leaves open that this hop gives a lower path. The search ran in the learned potential PET-MAD, in a supercell of 64 atoms that repeats every 9.0 Å, with the crystal's lattice held. The interstitial is made by adding Ag⁺, against a uniform background charge. As the potential relaxes it, without DFT, the interstitial can rest in several forms. Form A is at (0.00, 0.00, 0.29), with 3 O at 2.23 Å and 3 Al at 2.92 Å. Form B, which is 0.11 eV higher, is at (0.33, 0.67, 0.29), with 3 O at 2.25 Å and 1 Al at 2.55 Å. Form C, which is 0.14 eV higher, is a pair of Ag atoms 2.40 Å apart that share one Ag site. In r²SCAN, with the potential's correction for the cell's size, form A is the lowest, and form C is 0.13 eV higher and form B is 0.13 eV higher. Energies are counted from the interstitial's lowest form, and the potential's values, with the same correction for the cell's size, are in brackets. Those, and the lengths of the hops, come from structures that the potential relaxed and DFT didn't. The interstitial's hop calculated in r²SCAN is one from form A to form A, in which 2 atoms move together, by 1.82 and 1.82 Å, with its saddle at 0.00 eV (0.08). For the lowest interstitial, the form that is 0.13 eV higher, the form that is 0.13 eV higher and the saddle at 0.00 eV, DFT's energy is that of a structure which the potential relaxed and DFT didn't. The potential's own energies, on structures that it relaxed and DFT didn't, give 0.08 eV. Taken as they stand, DFT's give a path in the ab plane at 0.00 eV, which includes −0.01 eV for the cell's size, from structures that the potential relaxed and DFT didn't. That figure fails a check, so it may be far off, and doesn't count as a value. In the supercell the potential has 0.08 eV for the saddle that limits its own easiest path, and on the same structures, with no atom moved, a second potential, PET-OMat, has −0.03 eV."]}, "run_times": {"this_calculation": ["The learned potential PET-MAD, relaxations and nudged elastic bands for an interstitial's hops (65 atoms, at least 28 paths, minima and saddles relaxed again with 257 atoms): 79 min on 16 vCPUs (AMD EPYC).", "The learned potential PET-MAD, finite-difference Hessian to precondition DFT's steps, 4 runs (65 atoms): 78 to 80 s each on 4 vCPUs (AMD EPYC), summing to 5.2 min.", "r²SCAN single point, 4 runs (65 atoms, 1 k-point, charged cell): 16 to 17 s each on 4 vCPUs (AMD EPYC), summing to 65 s.", "Together these used 21 vCPU-hours."]}}